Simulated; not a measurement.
{"material": "Pm-3m LaCd(110) on Pm-3m HoMg(110)", "family": "joints between two conductors", "design": {"substrate": "HoMg", "film": "LaCd", "fit": 1}, "method": "One abrupt interface between two stoichiometric slabs in vacuum, at 0 K, with the film strained to the substrate. Indices are on the axes of each space group's standard setting. Each crystal was relaxed beforehand in r²SCAN+rVV10 in VASP. The learned potential PET-MAD ranked its faces and endings, and with D3 chose the arrangement, and but for magnetic metals and some other magnets set the film's thinning and inner displacements and each slab's far face, which DFT holds as they are. r²SCAN+rVV10 in our DFT code (PAW, 480 eV, dipole correction) relaxed up to 6 Å on each side of the interface, and the same atoms of each slab alone, for up to three pairs of endings. The values are those of the pair with the highest work of separation less the cost of its two cuts, which is the potential's less what the bare slabs gain in DFT.", "check_against_measurements": {"summary": "The works were compared with published values for 30 pairs. The 6 pairs of solid elements, whose values rest on estimated surface energies, were 0.27 J/m² off (root mean square), but the 24 of a metal on a carbide, nitride or boride, mostly measured as liquid drops and then raised by 28% (the median by which the solid metals' calculated surface energies exceed their liquids' measured surface tensions), were 1.3 J/m² too high on average, and their differences hardly beat predicting none (1.15 against 1.26 J/m²). The work functions of 41 faces, nearly all of elements, were 0.31 eV off, and 0.11 eV too low on average. Works between other compounds, and the distance, are unchecked. About a fifth of the library was added after this comparison: most of its magnets, ordered alloys and semimetals, every crystal of over 24 atoms, and those with Pr, Nd or a noble gas.", "properties": {"work of separation": {"bar": "missed, with an error in a change of 1.18 J/m², against a bar of 0.45 and 1.44 for predicting no change", "least_change_taken_as_resolved": "1.45 J/m²"}, "contact potential": {"bar": "missed, with an error in a change of 0.41 eV, against a bar of 0.30 and 0.82 for predicting no change", "least_change_taken_as_resolved": "0.45 eV"}}}, "known_limit": "Where our DFT code holds a lanthanide's 4f shell in the core, it uses pslibrary's PAW files with an added f projector. That projector was set by agreement with VASP, so a repeat in VASP isn't wholly independent.", "warnings": ["The 4f electrons of Ho are held in the core, as for a trivalent atom, by pslibrary's PAW files with an added f projector that was set by agreement with VASP.", "Nothing tests how far the two crystals would react in time, or whether this interface could be grown. Other faces, endings or oxygen contents can give very different values."], "substrate": {"formula": "HoMg", "space_group": "Pm-3m", "lattice_lengths_A": [3.764, 3.764, 3.764], "face": "(110)", "cells_in_the_ending": 1, "outer_planes_before_relaxing": "HoMg, HoMg at 2.7 Å", "on_the_relaxed_bare_face": "each element's outermost atom lies at a depth of 0.0 Å for Mg and 0.3 Å for Ho", "bare_work_function_eV": 3.77}, "film": {"formula": "LaCd", "space_group": "Pm-3m", "lattice_lengths_A": [3.905, 3.905, 3.905], "face": "(110)", "cells_in_the_ending": 1, "outer_planes_before_relaxing": "LaCd, LaCd at 2.8 Å", "on_the_relaxed_bare_face": "each element's outermost atom lies at a depth of 0.0 Å for La and 0.4 Å for Cd", "note": "The lattice lengths are the unstrained crystal's, and the bare levels the strained film's.", "bare_work_function_eV": 3.16}, "fit": "2 cells of LaCd(110) on 2 of HoMg(110), with [1-1-1] along [1-11], in 40.1 Å² and 40 atoms; the film is strained by −3.6% and −3.6% in the plane and +3.8% along its normal", "values": {"work_of_separation_J_per_m2": 2.14, "shortest_distance_across_A": 3.09, "contact_potential_eV": -0.61}, "standard_errors": {}, "definitions": {"work_of_separation_J_per_m2": "The energy to part the interface into two relaxed slabs, with the film still strained.", "shortest_distance_across_A": "The shortest distance between an atom of the substrate and one of the film.", "contact_potential_eV": "The film's work function less the substrate's, on the bare faces that join."}, "search": ["the learned potential PET-MAD, with D3's dispersion, relaxed 32 placings, and has a work of separation of 2.14 J/m² for this one", "HoMg ends, before relaxing and in one cell of its face, in HoMg, HoMg at 2.7 Å", "LaCd ends, before relaxing and in one cell of its face, in LaCd, LaCd at 2.8 Å", "the potential has no spin, and was given Y in place of Ho"], "other_endings": [], "bonding": "shortest distance across 3.09 Å (Cd–Ho, the film's atom first); contacts within 1.17 times their covalent radii and 0.7 Å of both atoms' shortest: Cd–Ho 10.0 per nm² at 3.09–3.12 Å, La–Mg 10.0 per nm² at 3.45–3.48 Å", "structure": {"cell_A": [[3.764, 5.323, 0.0], [-3.764, 5.323, 0.0], [0.0, 0.0, 38.4]], "symbols": "Ho Mg Ho Mg Ho Mg Ho Mg Ho Mg Ho Mg Ho Mg Ho Mg Ho Mg Ho Mg La Cd La Cd La Cd La Cd La Cd La Cd La Cd La Cd La Cd La Cd", "substrate_atoms": 20, "positions_from_the_learned_potential_A": [[-0.0, 10.63, 6.84], [-1.88, 7.97, 6.68], [-0.0, 2.66, 9.37], [-1.88, 5.32, 9.45], [0.0, 0.0, 12.1], [1.88, 2.66, 12.1], [-0.0, 2.67, 14.8], [-1.87, 5.34, 14.76], [-0.0, 0.02, 17.42], [1.89, 2.68, 17.51], [-0.0, 5.31, 6.84], [1.88, 7.97, 6.68], [-0.0, 7.98, 9.37], [1.88, 5.32, 9.45], [0.0, 5.32, 12.1], [1.88, 7.98, 12.1], [0.0, 8.0, 14.79], [1.87, 5.33, 14.76], [-0.0, 5.34, 17.44], [-1.89, 2.68, 17.52], [-0.01, 8.23, 31.72], [1.88, 5.57, 31.33], [-0.01, 0.24, 28.6], [1.88, 2.91, 28.99], [-0.01, 8.23, 25.89], [1.87, 5.57, 25.89], [-0.0, 0.01, 22.93], [1.76, 2.76, 23.22], [-0.0, 7.97, 20.4], [1.94, 5.36, 19.94], [-0.01, 2.91, 31.72], [-1.89, 5.57, 31.33], [-0.01, 5.57, 28.6], [-1.89, 2.91, 28.99], [-0.01, 2.91, 25.89], [-1.89, 5.57, 25.89], [-0.01, 5.51, 22.92], [-1.77, 2.75, 23.21], [0.01, 2.73, 20.36], [-1.94, 5.35, 19.94]], "relaxed_positions_A": [[-0.0, 10.63, 6.84], [-1.88, 7.97, 6.68], [-0.0, 2.66, 9.37], [-1.88, 5.32, 9.45], [0.0, 0.0, 12.1], [1.88, 2.66, 12.1], [-0.0, 2.68, 14.8], [-1.88, 5.34, 14.75], [-0.0, 0.03, 17.38], [1.89, 2.69, 17.46], [-0.0, 5.31, 6.84], [1.88, 7.97, 6.68], [-0.0, 7.98, 9.37], [1.88, 5.32, 9.45], [0.0, 5.32, 12.1], [1.88, 7.98, 12.1], [0.0, 8.0, 14.79], [1.87, 5.34, 14.75], [0.0, 5.35, 17.41], [-1.9, 2.69, 17.47], [-0.0, 8.14, 31.73], [1.88, 5.48, 31.34], [-0.01, 0.15, 28.61], [1.88, 2.81, 29.0], [-0.0, 8.13, 25.9], [1.88, 5.47, 25.9], [0.0, -0.01, 22.89], [1.76, 2.72, 23.21], [-0.01, 8.0, 20.4], [1.93, 5.37, 19.86], [-0.0, 2.81, 31.73], [-1.88, 5.48, 31.34], [-0.01, 5.47, 28.61], [-1.88, 2.81, 29.0], [-0.0, 2.81, 25.9], [-1.88, 5.47, 25.9], [-0.0, 5.48, 22.88], [-1.77, 2.72, 23.21], [0.0, 2.74, 20.35], [-1.93, 5.36, 19.86]], "largest_force_eV_per_A": 0.016}, "run_times": ["structure search with the learned potential PET-MAD and D3 (40 atoms): 66 s on 16 vCPUs (AMD EPYC).", "r²SCAN+rVV10 relaxation of a slab in our DFT code, 3 runs (20 to 40 atoms): 43 to 150 s each on 16 vCPUs (AMD EPYC).", "r²SCAN+rVV10 single point of a slab in our DFT code, 3 runs (20 to 40 atoms): 20 to 138 s each on 16 vCPUs (AMD EPYC)."]}